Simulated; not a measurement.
{"formula": "YPd2Si2", "space_group": "I4/mmm", "property": "electric field gradients and quadrupole couplings", "method": {"name": "r²SCAN", "program": "dft", "known_error": "In our tests on 74 crystals, 83 quadrupole couplings of various elements lay typically 10% from the measured ones, and within 25% four times in five, though small ones can be far off."}, "notes": ["The gradients are for atoms at rest. Vzz is the tensor's principal value of largest size."], "caution": "Some of these results are doubtful; see the notes after them.", "structure": {"cell": {"a": 4.137, "c": 9.916}, "sites": [["Y", "2a", 0, 0, 0], ["Pd", "4d", 0, 0.5, 0.25], ["Si", "4e", 0, 0, 0.3827]], "relaxed_in": "r²SCAN", "starting_structure": "a calculated one from the Materials Project"}, "values": {"sites": {"Y": {"Vzz_1e21_V_per_m2": -0.02}, "Pd": {"Vzz_1e21_V_per_m2": null}, "Si": {"Vzz_1e21_V_per_m2": 0.68, "asymmetry": 0.0, "Vzz_axis": "along c (towards a neighbouring Si)"}}}, "ground_state": {"method": "r²SCAN", "program": "dft", "energy_above_hull_meV_per_atom": 0, "magnetic_order": "none"}, "notes_on_the_results": {"notes": ["In 10²¹ V/m², Vzz comes out as +1.15 (asymmetry 0.00) at Pd. That isn't given as a value, since it's what is left of large parts that cancel, on which our codes have disagreed.", "By Löwdin's projections, Si's p orbital along the axis of Vzz holds 0.93 electrons, and the two across it 1.07 each on average. These counts move charge from anions to cations, so they compare only between sites with like neighbours, and to about 0.03 electron. So small an imbalance says little about the gradient.", "At Y, a coarser mesh of k-points may change the gradient by up to a quarter, or by 0.04 × 10²¹ V/m² where it is small.", "At Y the asymmetry comes out as 0.00. Only Vzz is given as a value, and it shows only that the gradient is near zero, since in a metal so small a one may be mostly the k-mesh's noise."]}, "run_times": {"this_property": ["r²SCAN single point with electric field gradients, 2 runs (5 atoms): 5 s (2,025 k-points) and 9 s (4,800 k-points) on 4 vCPUs (AMD EPYC).", "r²SCAN single point (5 atoms, 1,125 k-points): 4 s on 4 vCPUs (AMD EPYC).", "Together these used 72 vCPU-seconds."]}}